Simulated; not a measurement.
{"guest": "C", "face": "Mo₃Si(110)", "about": "C in place of Mo, from the face inwards. That bears on whether it gathers at the face of a growing film of Mo3Si, or is buried in it. The face was cut from the crystal with a = 4.89 Å, with Si outermost.", "method": "Plane-wave PAW DFT in VASP 6.6.1, with its usual datasets at 450 eV. rev-vdW-DF2 made the structures, from the proposals of the learned potential PET-MAD. RPBE, BEEF-vdW and r²SCAN+rVV10 are single points on those, with all lengths scaled to each one's own lattice. The face is an ideal one, in a small cell with no other defect, and energies are electronic unless they say otherwise. The slab is Mo36Si16, 10.1 Å thick with its lowest 16 atoms held, in a cell of 0.68 nm² by 23.9 Å. Its k-mesh is 3×3 for structures and 4×4 shifted for energies, which are extrapolated from a Gaussian smearing of 0.2 eV, and have a dipole correction. The slab's runs have no spin, and each state was tested for a magnet from one start in rev-vdW-DF2. Against rev-vdW-DF2's, lengths are +0.8% in RPBE, +0.4% in BEEF-vdW, -0.2% in r²SCAN+rVV10. The guest is counted from CH4 less 2 H2, in the gas, and the atom that it replaces from solid Mo, which needn't be in equilibrium with this compound.", "search": "One Mo atom was replaced in each of 4 of its planes. At each site, PET-MAD relaxed 32 starts up to 1.5 Å off the site, and DFT the lowest one or two that stayed within 2.4 Å of it and left the other atoms on theirs. Any structure in which whole planes of the film had slid was set aside, even if lower, since these values are for the unfaulted film. The guest may be lower between the atoms, on top of the face, or where a neighbour has filled the site, none of which is sought here, and nor is any barrier.", "known_errors": ["Our check against measurements, mostly quoted ones, had only lone atoms in pure metals, with no halogen and only two on a lattice site. It added the interstitials' zero-point energies. For the deepest H's energy against the enthalpy of solution in the bulk, in 14 cases (H), rev-vdW-DF2 was off by a mean 0.11 eV (24% of their mean size), and by 21% in the changes between them, which met our mark. The first figure is 42% in RPBE, 52% in BEEF-vdW and 23% in r²SCAN+rVV10. For the face's state against the deepest, beside the enthalpy of segregation, in 15 cases (C, S, Si and H), rev-vdW-DF2 was off by a mean 0.29 eV (23% of their mean size), and by 56% in the changes between them, which missed our mark. The first figure is 25% in RPBE, 25% in BEEF-vdW and 30% in r²SCAN+rVV10. Those on a lattice site were off by 0.70 eV (50%) and 0.75 eV (79%), against measurements that we had marked beforehand as weak.", "In random samples, the differences between a case's states and tops moved by a mean 0.01 eV (1% of their mean size) and at most 0.10 eV, in 174 cases, with two more k-points each way in rev-vdW-DF2. Lone atoms' formation energies then moved by a mean 0.01 eV (1% of their mean size) and at most 0.14 eV, in 171 cases. The Bader charges' grid wasn't tested.", "Our DFT code, a second code with its own datasets, differed on the energies between states and tops by a mean 0.02 eV (1% of their mean size) and at most 0.14 eV, in 122 cases, and in r²SCAN+rVV10 by a mean 0.02 eV (1% of their mean size) and at most 0.15 eV, in 122 cases. It didn't repeat the formation energies.", "On lattice sites, a larger slab moved those differences in rev-vdW-DF2 by a mean 0.11 eV (13% of their mean size) and at most 0.53 eV, in 18 cases, and the formation energies by a mean 0.09 eV (5% of their mean size) and at most 0.59 eV, in 20 cases.", "Between the atoms, a larger slab moved those differences in rev-vdW-DF2 by a mean 0.08 eV (4% of their mean size) and at most 0.37 eV, in 9 cases, and the formation energies by a mean 0.05 eV (4% of their mean size) and at most 0.20 eV, in 9 cases.", "With three times the starts, on the same potential, 1 of 119 states and 1 of 15 tops were new or over 0.05 eV lower."], "sites": [{"site_under_the_outermost_atoms_Å": 0.6, "the_guest_lies": "beside or over the vacancy, rather than in it", "formation_energy_eV": {"rev-vdW-DF2": 3.86, "RPBE": 4.34, "BEEF-vdW": 4.08, "r²SCAN+rVV10": 4.4, "range": "0.54 eV, 13% of their mean size", "signs": "agree"}, "energy_over_that_at_4.1_Å_eV": {"rev-vdW-DF2": -0.18, "RPBE": -0.13, "BEEF-vdW": -0.19, "r²SCAN+rVV10": -0.13, "range": "0.06 eV, 38% of their mean size", "signs": "agree"}, "in_rev-vdW-DF2": {"move_off_the_site_Å": 1.17, "height_over_the_clean_face's_outermost_atoms_Å": -0.96, "nearest_neighbours_Å": {"Si": [1.9], "Mo": [2.09, 2.09, 2.3]}, "bader_charge_e": -1.46, "largest_move_of_a_film_atom_Å": 0.3, "it_and_its_neighbours_Å": "C 0.00 0.00 -0.96; Si -0.15 -1.59 0.06; Mo -0.48 1.65 -2.15; Mo -0.88 -1.19 -2.44; Mo -2.27 -0.02 -0.59"}}, {"site_under_the_outermost_atoms_Å": 1.5, "the_guest_lies": "beside or over the vacancy, rather than in it", "formation_energy_eV": {"rev-vdW-DF2": 3.63, "RPBE": 4.07, "BEEF-vdW": 3.8, "r²SCAN+rVV10": 4.07, "range": "0.44 eV, 11% of their mean size", "signs": "agree"}, "energy_over_that_at_4.1_Å_eV": {"rev-vdW-DF2": -0.41, "RPBE": -0.4, "BEEF-vdW": -0.47, "r²SCAN+rVV10": -0.46, "range": "0.07 eV, 16% of their mean size", "signs": "agree"}, "in_rev-vdW-DF2": {"move_off_the_site_Å": 1.12, "height_over_the_clean_face's_outermost_atoms_Å": -1.04, "nearest_neighbours_Å": {"Si": [1.93], "Mo": [2.13, 2.17, 2.37]}, "bader_charge_e": -1.47, "largest_move_of_a_film_atom_Å": 0.45, "it_and_its_neighbours_Å": "C 0.00 0.00 -1.04; Si -0.14 1.49 0.17; Mo -2.07 -0.18 -0.58; Mo 1.88 0.98 -1.51; Mo -0.84 1.79 -2.34"}}, {"site_under_the_outermost_atoms_Å": 2.4, "the_guest_lies": "in the site", "formation_energy_eV": {"rev-vdW-DF2": 3.93, "RPBE": 4.32, "BEEF-vdW": 4.1, "r²SCAN+rVV10": 4.37, "range": "0.44 eV, 11% of their mean size", "signs": "agree"}, "energy_over_that_at_4.1_Å_eV": {"rev-vdW-DF2": -0.11, "RPBE": -0.15, "BEEF-vdW": -0.17, "r²SCAN+rVV10": -0.16, "range": "0.06 eV, 41% of their mean size", "signs": "agree"}, "in_rev-vdW-DF2": {"move_off_the_site_Å": 0.78, "height_over_the_clean_face's_outermost_atoms_Å": -2.91, "nearest_neighbours_Å": {"Si": [2.03, 2.06], "Mo": [2.25, 2.39, 2.39, 2.46]}, "bader_charge_e": -1.63, "largest_move_of_a_film_atom_Å": 1.31, "it_and_its_neighbours_Å": "C 0.00 0.00 -2.91; Si 1.61 -1.15 -3.34; Si -1.05 0.74 -1.30; Mo 0.90 -0.64 -0.95; Mo 0.84 0.91 -4.96; Mo -0.58 -1.10 -4.96; Mo -1.82 1.28 -3.94"}}, {"site_under_the_outermost_atoms_Å": 4.1, "the_guest_lies": "beside or over the vacancy, rather than in it", "formation_energy_eV": {"rev-vdW-DF2": 4.04, "RPBE": 4.47, "BEEF-vdW": 4.27, "r²SCAN+rVV10": 4.53, "range": "0.49 eV, 11% of their mean size", "signs": "agree"}, "in_rev-vdW-DF2": {"move_off_the_site_Å": 1.02, "height_over_the_clean_face's_outermost_atoms_Å": -3.92, "nearest_neighbours_Å": {"Si": [2.03], "Mo": [2.2, 2.24, 2.26, 2.38, 2.43]}, "bader_charge_e": -1.41, "largest_move_of_a_film_atom_Å": 0.6, "it_and_its_neighbours_Å": "C 0.00 0.00 -3.92; Si 1.81 0.67 -3.29; Mo -0.36 2.16 -4.12; Mo -1.50 -0.06 -5.58; Mo 0.84 -1.75 -2.76; Mo -0.46 0.66 -1.68; Mo 1.08 1.06 -5.82"}}], "doubts": ["Some of these results are doubtful; see the notes after them."], "notes_on_the_results": {"doubts": ["The state at 2.4 Å has one of the film's atoms 1.3 Å off its site, so its energy includes that rearrangement."]}, "run_times": ["rev-vdW-DF2 single points on a crystal at several volumes in VASP, 2 runs (1 to 8 atoms): 353 to 710 s each on 16 vCPUs (AMD EPYC).", "RPBE single points on a crystal at several volumes in VASP, 2 runs (1 to 8 atoms): 25 to 120 s each on 16 vCPUs (AMD EPYC).", "BEEF-vdW single points on a crystal at several volumes in VASP, 2 runs (1 to 8 atoms): 420 to 517 s each on 16 vCPUs (AMD EPYC, Intel Xeon).", "r²SCAN+rVV10 single points on a crystal at several volumes in VASP, 2 runs (1 to 8 atoms): 94 to 455 s each on 16 vCPUs (AMD EPYC).", "a search with the learned potential PET-MAD, 5 runs (52 atoms): 31 to 62 s each on 16 vCPUs (AMD EPYC).", "rev-vdW-DF2 relaxation of a slab in VASP, with the learned potential PET-MAD choosing the steps, 9 runs (52 atoms): 652 to 1,328 s each on 16 vCPUs (AMD EPYC, Intel Xeon).", "rev-vdW-DF2 single point on a slab in VASP, with Bader's charges by critic2, 6 runs (52 atoms): 511 to 820 s each on 16 vCPUs (AMD EPYC).", "RPBE, BEEF-vdW and r²SCAN+rVV10 single points on a slab in VASP, 5 runs (52 atoms): 2,453 to 3,777 s each on 16 vCPUs (AMD EPYC, Intel Xeon).", "rev-vdW-DF2 test for spin in VASP, 5 runs (52 atoms): 1,137 to 1,794 s each on 16 vCPUs (AMD EPYC, Intel Xeon).", "rev-vdW-DF2 relaxation of a molecule, and its single points in four functionals, in VASP, 2 runs (2 to 5 atoms): 132 to 153 s each on 16 vCPUs (AMD EPYC)."]}